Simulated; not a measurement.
{"formula": "Rb2KYF6", "space_group": "P2_1/c", "property": "refractive index and optical absorption", "method": {"name": "r²SCAN by independent particles, moved to HSE06's gap, without excitons, local fields, phonons or spin–orbit coupling", "program": "dft", "known_error": "In our tests on 54 crystals with direct gaps over 1.2 eV, it missed the refractive index measured below the gap by 3% on average, while Abbe numbers were about a quarter too high, and absorption near the edge was often only half the measured."}, "notes": ["The onsets rest on HSE06's gap, which is too narrow in such halides, and leave out excitons, which lower a real edge and so take back part of that error. In our tests on five, that gap lay from 1.5 eV under the measured edge of absorption to 0.3 above it.", "The remaining notes are on the crystal's structure and ground state.", "The gap of a halide in r²SCAN is typically 25 to 35% too narrow, by our tests."], "values": {"refractive_index_at_long_wavelengths": 1.42, "electronic_permittivity": 2.01, "refractive_index_at_589_nm": 1.42, "birefringence_at_long_wavelengths": 0.002, "birefringence_at_589_nm": 0.002, "abbe_number": 98, "onset_of_direct_absorption_at_1_per_μm_eV": 8.78, "onset_above_band_gap_eV": 0.15, "onset_of_direct_absorption_at_10_per_μm_eV": 9.6, "direct_absorption_at_589_nm_per_μm": 0, "efficiency_of_an_ideal_solar_cell_0.5_μm_thick_by_direct_absorption_percent": 0.0}, "structure": {"cell": {"a": 6.472, "b": 6.643, "c": 11.202, "beta": 124.93}, "sites": [["Rb", "4e", 0.2349, 0.0454, 0.7482], ["K", "2a", 0, 0, 0], ["Y", "2d", 0.5, 0, 0.5], ["F", "4e", 0.1891, 0.1864, 0.4582], ["F", "4e", 0.2633, 0.7349, 0.4456], ["F", "4e", 0.3643, 0.0376, 0.2735]], "relaxed_in": "r²SCAN", "starting_structure": "a calculated one from the Materials Project"}, "ground_state": {"method": "r²SCAN", "program": "dft", "energy_above_hull_meV_per_atom": 5, "magnetic_order": "none"}, "notes_on_the_results": {"notes": ["Every transition is moved up by 1.30 eV, which makes the least direct gap 8.68 eV, as in HSE06. The band gap in HSE06 is 8.64 eV, and without phonons nothing is absorbed between the two.", "The transition across r²SCAN's least direct gap, at Γ, is forbidden or nearly so: its Kane energy 2|p|²/m is under 0.01 eV. The first transition at that point whose mean Kane energy is 1 eV or more lies 0.09 eV higher.", "The polarisations' onsets lie close together: their spread, from where one reaches 1 per μm to where all do, is 0.02 eV.", "Up to 16 eV, the mean ε₂, smoothed, has peaks of 3.5 at 11.0 eV, 1.6 at 12.1 eV and 2.2 at 14.9 eV."]}, "run_times": {"this_property": ["HSE06 single point with band energies (20 atoms, 18 k-points, bands at 6 k-points): 23 s on 16 vCPUs (AMD EPYC).", "r²SCAN single point with independent-particle optics, 2 runs (20 atoms, 48 k-points): 30 s (1 k-point for the optics, 65 empty bands) and 12 min (98 empty bands) on 4 vCPUs (AMD EPYC).", "Together these used 57 vCPU-minutes."]}}